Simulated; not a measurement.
{"formula": "Bi6O8S", "space_group": "R-3", "property": "spin–orbit splittings at the band edges", "method": {"name": "r²SCAN with spin–orbit coupling", "program": "dft", "known_error": "In our tests on 11 semiconductors with no atom heavier than tellurium, r²SCAN's split-off energies were typically 5% under the measured ones (in Carrier and Wei, arXiv:cond-mat/0403409), while its gaps are usually too narrow, and its spin splittings have had only one test against measurement (Sakano et al., arXiv:1205.3005)."}, "notes": ["The bands, and so the gap, were made self-consistent with spin–orbit coupling, with no atom moved.", "The crystal has an inversion, which with time reversal keeps every level twofold, so no band's spins are split.", "Coordinates of k are in the reciprocal axes of the conventional cell.", "The remaining notes are on the crystal's structure and ground state.", "With spin–orbit coupling a gap in r²SCAN is usually too narrow, so it needn't be nearer the real one than the gap without."], "caution": "The crystal's structure or ground state is in some doubt; see the notes after the results.", "structure": {"cell": {"a": 6.886, "c": 20.486}, "sites": [["Bi", "18f", 0.0004, 0.3203, 0.428], ["O", "6c", 0, 0, 0.404], ["O", "18f", 0.0528, 0.6417, 0.8002], ["S", "3a", 0, 0, 0]], "relaxed_in": "r²SCAN", "starting_structure": "a calculated one from the Alexandria database"}, "values": {"r²SCAN_gap_without_the_coupling_eV": 2.39, "r²SCAN_gap_with_the_coupling_eV": 2.15, "valence_top_at": "Γ", "conduction_bottom_at": "zone-boundary point k = (0.5, 0, 0.5)", "valence_spin_splitting_meV": 0, "valence_spin_splitting_coefficient_α_eV_Å": 0, "conduction_spin_splitting_meV": 0, "conduction_spin_splitting_coefficient_α_eV_Å": 0}, "ground_state": {"method": "r²SCAN", "program": "dft", "energy_above_hull_meV_per_atom": 26, "magnetic_order": "none"}, "notes_on_the_results": {"notes": ["Without the coupling, neither edge is a threefold level that lies clear of the other bands, so no split-off energy is given.", "The remaining notes are on the crystal's structure and ground state.", "The crystal's relaxation moved far from the starting structure.", "Without spin–orbit coupling, a wide gap in r²SCAN of an oxide of Bi is typically within about 10% of the measured edge of absorption."]}, "run_times": {"this_property": ["r²SCAN+SOC single point with band energies (15 atoms, 50 k-points, with a search for the band edges): 5.2 min on 16 vCPUs (Intel Xeon)."]}}